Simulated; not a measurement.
{"material": "amorphous SiO₂/largely crystalline HfO₂ with an oxide layer of 75% Na and 25% Tb", "family": "dipole layers between amorphous silica and largely crystalline hafnia", "design": {"dopant": "Na", "codopant": "Tb", "share": 25}, "added_cations_1e14_per_cm2": {"Na": 5.44, "Tb": 1.81}, "method": "Learned potentials made this structure. NEP89 quenched the two films, and PET-MAD relaxed them, and then, with every mass set to 25 u, melted the middle of the stack at 5000 K, held it at 3200 K for 4.5 ps, cooled it to 1400 K in 9 ps and then to 100 K, and relaxed it. r²SCAN in our DFT code at 500 eV (PAW, Γ point, dipole correction) then relaxed it for up to 12 steps, towards 0.12 eV/Å. Atoms tagged 0 stayed where the potentials put them, and those tagged 2 moved as one body. The undoped stacks' and crystalline oxides' values were calculated beforehand in our DFT code, with the same PAW files. A threshold shift is the vacuum step of a blank, which is the same stack with a layer of HfO₂, less this stack's. The learned potential is poor for open 4f shells, so it melted Y in place of Tb, and only the DFT relaxation tells the two apart. There Tb is trivalent, with its 4f electrons held in the core, so their levels are left out of the gap.", "check_against_measurements": "This method missed its check: for six elements, differences between mean shifts were 0.32 V off, where 0.25 was allowed and predicting no change gives 0.44. That supports a large change's direction, and not its size. The other quantities are unchecked. No measured shift was compared for Na. No measured shift was compared for Tb.", "limits": "There is no silicon channel, gate metal or fixed charge, and the layer was put at the interface by hand. The potentials have no explicit long-range electrostatics. PET-MAD's energies favour large dipoles more than r²SCAN's do, so it probably exaggerates differences between layers. The slab's free faces can set its gap. The melt's height is fixed by an assumed volume for each oxide, which the added thickness mostly repeats.", "note": "This is one small glass. Its step scatters from glass to glass by 0.6 to 1.2 V, depending on the layer, so only the mean of many is a prediction. A state's shares are as our DFT code divides it among the atoms, and another division would give other shares.", "caution": "Some of these results are doubtful; see the notes after them.", "zero_of_the_shifts": "The blank only adds HfO₂ to HfO₂, which should shift nothing, yet its vacuum step lies 0.26 ± 0.05 V from that of the stack with no layer, for an unknown cause. So the zero of these shifts is unsure by about that much, and those from the blank were mostly more negative than the measured ones.", "threshold_shift_of_all_cells_V": {"mean": -1.317, "standard_error": 0.083, "cells": 126, "mean_from_the_stack_with_no_layer": -1.059}, "r2SCAN": {"vacuum_step_hafnia_less_silica_eV": -1.673, "slab_gap_eV": 3.642, "highest_filled_state_shares": {"O": 0.95, "Si": 0.04, "Hf": 0.0, "Na": 0.0, "Tb": 0.01}, "lowest_empty_state_shares": {"O": 0.39, "Si": 0.0, "Hf": 0.61, "Na": 0.0, "Tb": 0.0}, "threshold_shift_V": 0.173, "largest_force_left_eV_per_angstrom": 0.098, "dopants": {"Na": {"effective_coordination_number": 4.22, "oxygen_bond_angstrom": 2.374, "share_of_its_oxygens_on_Si": 0.7, "share_of_its_oxygens_on_Hf": 0.48}, "Tb": {"effective_coordination_number": 5.76, "oxygen_bond_angstrom": 2.278, "share_of_its_oxygens_on_Si": 0.55, "share_of_its_oxygens_on_Hf": 0.55}}, "Si_O_Si_bridges": 42, "oxygens_on_one_Si": 12, "O_O_bonds": 0}, "structure_from_the_learned_potentials": {"cell_angstrom": [10.5, 10.5, 28.0], "elements": "O Si O O O O Si O O O Si O O O Si O O Si O Si O Si O O O Si O Si Si O Si Si O O O O Si O O O O O Si O O O O O Si Si Si Si O O O O O O O O Si O O Si Si Si O O Si O Si O O Hf O Hf Hf Hf Hf O Hf O Hf Hf O O Hf O Hf O Hf O Hf O O Hf O O O Hf O Hf O O O O O O O O O O Hf O O O O O O O O O O O Hf Hf Hf O Hf O O Hf O O O O Hf O Hf O Hf O O O Na Na Na O O Na Na Tb Na O O O O Tb", "tags": "01010000100110100100010101110100001000111101111011010101101111101001001111221122122112121211222211111221222112212122211112221221111212111222212111111111111111", "positions_angstrom": [[2.121, 7.28, 5.007], [6.501, 8.532, 9.752], [10.264, 1.556, 7.742], [4.114, 0.14, 12.23], [2.691, 8.242, 7.496], [8.355, 8.876, 6.561], [4.831, 10.38, 5.891], [0.05, 10.174, 5.781], [6.174, 7.374, 13.77], [6.27, 8.581, 8.129], [0.687, 0.964, 6.518], [2.148, 7.505, 12.198], [1.293, 2.6, 9.818], [10.127, 7.461, 5.378], [1.035, 8.719, 12.438], [0.096, 8.623, 7.794], [5.405, 4.219, 6.157], [5.077, 5.812, 9.944], [1.073, 3.748, 7.347], [0.381, 2.865, 8.501], [3.674, 9.359, 5.312], [9.376, 4.67, 10.335], [3.021, 3.514, 5.484], [7.993, 8.555, 10.402], [0.8, 4.905, 5.023], [6.638, 3.892, 11.769], [6.244, 2.424, 12.143], [4.68, 0.19, 13.777], [0.868, 6.426, 5.591], [6.686, 4.768, 13.178], [1.425, 3.586, 5.771], [3.498, 0.993, 8.113], [4.831, 1.484, 5.416], [4.603, 10.494, 7.483], [5.455, 4.525, 10.82], [6.742, 6.724, 6.4], [9.913, 8.779, 6.332], [4.023, 2.496, 7.715], [3.582, 0.781, 9.724], [0.173, 4.464, 11.289], [9.985, 1.954, 11.741], [9.168, 6.266, 10.11], [6.857, 8.356, 6.643], [3.535, 6.072, 10.351], [1.422, 7.342, 9.661], [9.629, 3.816, 8.98], [5.918, 7.132, 10.329], [1.055, 6.288, 7.209], [2.678, 7.388, 10.675], [8.9, 7.439, 11.202], [1.317, 7.613, 8.099], [7.259, 6.209, 13.664], [0.813, 2.128, 5.368], [10.187, 8.201, 11.719], [2.126, 0.716, 7.261], [1.431, 10.138, 11.866], [1.824, 2.683, 12.544], [6.137, 9.443, 5.647], [8.014, 4.105, 10.976], [7.85, 5.989, 15.194], [4.211, 10.119, 10.707], [8.932, 0.04, 13.454], [3.542, 8.709, 10.358], [5.452, 5.758, 6.77], [7.694, 10.483, 14.418], [3.242, 7.932, 5.979], [4.287, 6.706, 6.163], [5.79, 9.87, 10.35], [4.372, 2.923, 6.172], [5.309, 5.519, 8.377], [0.722, 2.906, 11.387], [8.342, 6.741, 12.574], [0.88, 8.932, 14.043], [7.806, 5.549, 17.174], [2.526, 3.392, 20.972], [4.276, 4.806, 21.458], [4.291, 5.945, 17.568], [9.676, 3.252, 18.792], [4.276, 10.053, 21.471], [6.031, 5.918, 21.178], [5.809, 8.669, 18.868], [9.525, 3.388, 20.976], [0.776, 4.804, 21.458], [2.51, 8.574, 18.867], [0.795, 7.34, 19.084], [2.526, 0.666, 21.175], [9.674, 8.539, 18.891], [4.275, 8.679, 22.943], [0.655, 0.564, 17.294], [7.772, 3.431, 22.931], [5.786, 8.222, 15.509], [5.948, 4.495, 17.208], [9.527, 2.137, 22.56], [2.525, 8.64, 20.988], [4.273, 3.434, 22.929], [0.777, 10.052, 21.471], [2.533, 7.087, 17.465], [9.623, 4.45, 17.194], [9.313, 1.543, 17.839], [0.74, 5.936, 17.543], [4.322, 6.84, 15.745], [7.778, 4.804, 21.461], [0.776, 6.238, 22.989], [7.764, 9.481, 19.197], [4.277, 0.995, 22.988], [6.023, 3.394, 20.974], [6.024, 8.641, 20.988], [0.748, 4.551, 19.329], [7.816, 4.339, 19.151], [0.777, 0.994, 22.99], [0.779, 3.432, 22.929], [6.331, 7.117, 17.438], [2.527, 7.385, 22.567], [4.141, 2.266, 18.324], [7.782, 6.238, 22.991], [9.526, 0.661, 21.18], [6.028, 0.666, 21.177], [6.809, 1.588, 18.379], [2.556, 4.618, 17.271], [5.867, 9.699, 17.138], [0.783, 9.876, 19.337], [9.528, 5.916, 21.173], [9.524, 8.637, 20.986], [4.276, 6.239, 22.987], [5.876, 3.207, 18.81], [7.775, 10.051, 21.473], [6.027, 2.142, 22.558], [9.101, 6.887, 17.901], [2.613, 3.37, 18.846], [7.687, 9.175, 15.422], [0.986, 1.311, 15.553], [2.527, 2.142, 22.557], [4.212, 9.827, 19.362], [2.525, 5.918, 21.173], [0.678, 6.657, 15.763], [9.647, 9.638, 17.194], [7.775, 0.263, 17.275], [7.777, 0.993, 22.993], [9.528, 7.384, 22.567], [0.777, 8.679, 22.943], [6.028, 7.387, 22.569], [4.296, 4.648, 19.355], [7.772, 8.678, 22.945], [4.315, 7.324, 19.051], [9.521, 7.917, 14.958], [4.129, 0.621, 16.801], [7.942, 0.943, 11.492], [4.277, 1.515, 14.546], [2.231, 9.665, 17.125], [2.508, 2.958, 14.813], [6.212, 2.774, 14.483], [2.352, 8.044, 15.441], [3.912, 2.53, 11.575], [4.235, 9.364, 14.703], [1.1, 2.124, 18.527], [7.597, 1.208, 15.505], [6.288, 10.427, 13.6], [0.472, 0.861, 13.395]]}, "structure_after_r2SCAN": {"cell_angstrom": [10.5, 10.5, 28.0], "elements": "O Si O O O O Si O O O Si O O O Si O O Si O Si O Si O O O Si O Si Si O Si Si O O O O Si O O O O O Si O O O O O Si Si Si Si O O O O O O O O Si O O Si Si Si O O Si O Si O O Hf O Hf Hf Hf Hf O Hf O Hf Hf O O Hf O Hf O Hf O Hf O O Hf O O O Hf O Hf O O O O O O O O O O Hf O O O O O O O O O O O Hf Hf Hf O Hf O O Hf O O O O Hf O Hf O Hf O O O Na Na Na O O Na Na Tb Na O O O O Tb", "tags": "01010000100110100100010101110100001000111101111011010101101111101001001111221122122112121211222211111221222112212122211112221221111212111222212111111111111111", "positions_angstrom": [[2.121, 7.28, 5.007], [6.456, 8.502, 9.745], [10.264, 1.556, 7.742], [3.905, 0.079, 12.166], [2.691, 8.242, 7.496], [8.355, 8.876, 6.561], [4.831, 10.38, 5.891], [0.05, 10.174, 5.781], [5.877, 7.267, 13.488], [6.27, 8.581, 8.129], [0.687, 0.964, 6.518], [2.132, 7.525, 12.183], [1.309, 2.648, 9.808], [10.127, 7.461, 5.378], [0.918, 8.668, 12.299], [0.096, 8.623, 7.794], [5.405, 4.219, 6.157], [5.039, 5.782, 9.931], [1.073, 3.748, 7.347], [0.381, 2.865, 8.501], [3.674, 9.359, 5.312], [9.28, 4.606, 10.29], [3.021, 3.514, 5.484], [7.962, 8.534, 10.361], [0.8, 4.905, 5.023], [6.541, 3.765, 11.676], [6.142, 2.289, 12.011], [4.525, 0.115, 13.682], [0.868, 6.426, 5.591], [6.532, 4.634, 13.089], [1.425, 3.586, 5.771], [3.498, 0.993, 8.113], [4.831, 1.484, 5.416], [4.603, 10.494, 7.483], [5.386, 4.448, 10.743], [6.742, 6.724, 6.4], [9.913, 8.779, 6.332], [4.023, 2.496, 7.715], [3.554, 0.771, 9.712], [0.078, 4.469, 11.26], [9.898, 1.956, 11.585], [9.013, 6.183, 10.003], [6.857, 8.356, 6.643], [3.502, 6.04, 10.352], [1.386, 7.303, 9.658], [9.586, 3.763, 8.948], [5.887, 7.098, 10.331], [1.055, 6.288, 7.209], [2.652, 7.362, 10.656], [8.784, 7.336, 11.118], [1.317, 7.613, 8.099], [7.003, 6.135, 13.484], [0.813, 2.128, 5.368], [10.116, 7.929, 11.725], [2.126, 0.716, 7.261], [1.201, 10.054, 11.607], [1.716, 2.647, 12.508], [6.137, 9.443, 5.647], [7.939, 4.0, 10.931], [7.545, 6.028, 15.034], [4.151, 10.075, 10.662], [8.762, -0.078, 13.181], [3.504, 8.668, 10.27], [5.452, 5.758, 6.77], [7.541, 10.362, 14.168], [3.242, 7.932, 5.979], [4.287, 6.706, 6.163], [5.74, 9.832, 10.36], [4.372, 2.923, 6.172], [5.309, 5.519, 8.377], [0.65, 2.92, 11.34], [8.137, 6.643, 12.447], [0.744, 8.986, 13.884], [7.563, 5.482, 16.99], [2.282, 3.331, 20.72], [4.032, 4.745, 21.206], [4.06, 5.874, 17.342], [9.444, 3.191, 18.545], [4.032, 9.992, 21.219], [5.786, 5.857, 20.925], [5.581, 8.618, 18.623], [9.281, 3.327, 20.724], [0.532, 4.742, 21.206], [2.284, 8.496, 18.618], [0.562, 7.288, 18.821], [2.282, 0.605, 20.923], [9.438, 8.48, 18.644], [4.031, 8.618, 22.691], [0.439, 0.496, 17.093], [7.528, 3.37, 22.678], [5.636, 8.102, 15.28], [5.704, 4.411, 16.96], [9.283, 2.076, 22.308], [2.281, 8.579, 20.736], [4.028, 3.373, 22.676], [0.533, 9.991, 21.219], [2.307, 6.987, 17.232], [9.371, 4.374, 16.94], [9.089, 1.471, 17.625], [0.489, 5.877, 17.283], [4.145, 6.747, 15.526], [7.534, 4.743, 21.209], [0.532, 6.177, 22.736], [7.534, 9.443, 18.962], [4.032, 0.934, 22.736], [5.779, 3.333, 20.722], [5.78, 8.58, 20.736], [0.506, 4.506, 19.075], [7.572, 4.292, 18.914], [0.533, 0.933, 22.738], [0.535, 3.371, 22.676], [6.105, 7.035, 17.266], [2.282, 7.324, 22.315], [3.888, 2.202, 18.108], [7.538, 6.177, 22.739], [9.282, 0.6, 20.928], [5.784, 0.605, 20.925], [6.573, 1.555, 18.06], [2.316, 4.528, 16.993], [5.692, 9.615, 16.883], [0.547, 9.816, 19.098], [9.283, 5.855, 20.921], [9.28, 8.576, 20.734], [4.032, 6.178, 22.735], [5.626, 3.135, 18.559], [7.531, 9.99, 21.221], [5.782, 2.081, 22.306], [8.866, 6.814, 17.692], [2.365, 3.318, 18.594], [7.532, 9.048, 15.164], [0.797, 1.281, 15.384], [2.283, 2.081, 22.305], [3.98, 9.774, 19.103], [2.281, 5.857, 20.92], [0.441, 6.599, 15.514], [9.433, 9.573, 16.954], [7.577, 0.194, 17.024], [7.532, 0.932, 22.741], [9.284, 7.323, 22.315], [0.532, 8.618, 22.691], [5.784, 7.326, 22.317], [4.044, 4.598, 19.107], [7.527, 8.617, 22.692], [4.077, 7.277, 18.811], [9.342, 7.805, 14.559], [3.916, 0.51, 16.644], [7.883, 0.903, 11.252], [4.162, 1.443, 14.464], [2.007, 9.581, 16.895], [2.352, 2.91, 14.732], [6.067, 2.706, 14.401], [2.183, 7.958, 15.209], [3.776, 2.481, 11.482], [4.069, 9.284, 14.572], [0.854, 2.068, 18.319], [7.485, 1.101, 15.243], [6.105, 10.299, 13.421], [0.316, 0.792, 13.229]]}, "notes_on_the_results": {"known_limit": "Where our DFT code holds a lanthanide's 4f shell in the core, it uses pslibrary's PAW files with an added f projector. That projector was set by agreement with VASP, so a repeat in VASP isn't wholly independent. "}, "run_times": ["melt and quench of 2 cells with the learned potential PET-MAD, 64 runs (158 atoms): 2,491 to 6,196 s each on 4 vCPUs (AMD EPYC, Intel Xeon).", "r²SCAN relaxation in our DFT code, 127 runs (158 atoms): 100 to 1,220 s each on 16 vCPUs (AMD EPYC, Intel Xeon).", "HSE06 single point in our DFT code, 4 runs (158 atoms): 748 to 918 s each on 16 vCPUs (Intel Xeon)."]}